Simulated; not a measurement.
{"formula": "NbAu2Zn", "space_group": "P4/mmm", "property": "optical response and colour of a metal", "method": {"name": "r²SCAN", "program": "dft", "known_error": "In our tests on 21 metals, its reflectance near 633 nm missed the measured one by 4 percentage points in the median, but by 19 to 28 in copper, TiN and AuAl₂, and in an earlier test by 38 in VN."}, "notes": ["The spectrum is that of independent particles, without local fields or spin–orbit coupling. The free electrons' damping isn't calculated, but taken as 0.1 eV. The transitions between bands are smeared by 0.1 eV, and their lifetimes, which would smooth peaks and dips, are left out.", "A reflectance is a flat surface's at normal incidence, and the colour is that of its mirror reflection in daylight. They and ε are means over polarisations. The film is free-standing and has that mean ε, and the sunlight is AM1.5G. The sphere is far smaller than the wavelength, and a value for a range is a mean over photon energy.", "r²SCAN puts the filled d bands of Au too high, so any transitions from them begin too low, in a true metal by some tenths of an eV.", "The lowest plasmon is taken as the first energy at which ε₁ rises through zero with an ε₂ under 2, or under 5 if that zero is sharp. The strongest peak of energy loss can lie far higher. Over 8 eV ε₁ often grazes zero, so the plasmon can be many eV wide, and another zero could have counted. Its energy hasn't been tested against measurement."], "values": {"unscreened_plasma_energy_of_free_electrons_eV": 7.11, "least_unscreened_plasma_energy_over_polarisations_eV": 5.53, "polarisation_of_plasmon_and_onset": "across c", "lowest_plasmon_eV": 11.91, "interband_onset_eV": null, "reflectance_percent": {"450 nm": 47, "550 nm": 53, "633 nm": 53, "650 nm": 55}, "permittivity_at_633_nm": {"ε1": -3.3, "ε2": 14}, "interband_ε2": {"0.5 eV": 48, "0.75 eV": 37, "1 eV": 24, "1.25 eV": 17, "1.5 eV": 12, "2 eV": 13, "3 eV": 13, "5 eV": 9.2}, "plasmonic_quality_−ε1/ε2_at_633_nm": 0.24, "colour_CIELAB": {"L*": 78, "a*": -2, "b*": 5, "C*": 5}, "sunlight_absorbed_by_an_opaque_piece_percent": 33, "daylight_through_a_10_nm_film_percent": 30, "width_of_hyperbolic_range_eV": 0.0, "absorption_of_a_small_sphere_in_water_um2_per_um3": {"400 to 700 nm": 19, "700 to 1350 nm": 4.8}, "mean_interband_ε2_from_800_to_2500_nm": 26}, "structure": {"cell": {"a": 2.942, "c": 7.629}, "sites": [["Nb", "1a", 0, 0, 0], ["Au", "2h", 0.5, 0.5, 0.2653], ["Zn", "1b", 0, 0, 0.5]], "relaxed_in": "r²SCAN", "starting_structure": "a calculated one from the Alexandria database"}, "ground_state": {"method": "r²SCAN", "program": "dft", "energy_above_hull_meV_per_atom": 15, "magnetic_order": "none"}, "notes_on_the_results": {"notes": ["The free electrons' plasma energy is 7.11 eV (7.8 across c and 5.5 along c). The plasmon is given for light polarised across c, where the crystal conducts best. That polarisation's ε₁ first rises through zero at 3.34 eV, but with an ε₂ of 9.9 that is too damped to count as a plasmon. The lowest zero that is sharp, or has little loss, is the plasmon at 11.91 eV.", "Up to 8 eV, the mean ε₂ of the transitions between bands has a local peak of 14 at 2.2 eV. For light polarised across c, the ε₂ of the transitions between bands is already over 1 at 0.3 eV, the lowest energy that is looked at, so no onset is given. A clear window, in which it stays under 1 just above the plasmon, is looked for only where the plasmon lies under 5 eV.", "At 633 nm, depending on the polarisation, it reflects 55% across c and 50% along c, a contrast of 4 points by the unrounded values.", "The absorption of a small sphere of it in water has no strong, clear peak between 0.5 and 5 eV, but rises to 58 μm² per μm³ by 5 eV. The sphere's plasmon needs ε₁ near −3.5 and a small ε₂.", "From 2.10 eV to 3.33 eV, ε₁ is negative for one polarisation and positive for another, and that is the widest of several such stretches. But to count as hyperbolic it has to be larger in size than ε₂ in both, and no such range is 0.05 eV wide. Within that stretch it comes nearest at 2.44 eV, where ε is −4.9 + 13i across c and 3.5 + 15i along c."]}, "run_times": {"this_property": ["r²SCAN single point with independent-particle optics (4 atoms, 864 k-points, 432-point k-mesh for the optics, 59 bands, k·p interpolation between the k-points): 38 s on 4 vCPUs (AMD EPYC)."]}}